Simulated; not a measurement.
{"film": "amorphous InGaZnO₄ of low density (4.75 g/cm³)", "defect": "an oxygen vacancy", "method": "Plane-wave PAW DFT in VASP 6.6.1, with the potentials In_d, Ga_d_GW, Zn, O and H, at 450 eV, in a periodic amorphous cell of about 72 metal atoms, made self-consistent at the one k-point (¼, ¼, ¼). Each run begins with a rough one in PBEsol, which in a charged cell gives a BRMIX warning, as it starts from neutral atoms. Every run is a single point at a structure that r²SCAN relaxed in our DFT code, in a cell that a learned potential had quenched. A defect's structure is a minimum from a search about one site. It needn't be the lowest there, nor its charge the stable one. The cell has one defect for about 100 O, and a uniform background cancels any charge. Its O are matched to the perfect film's by the least movement, which also names any vacant site, and a distance from the defect is from the nearest of that site and its H. r²SCAN and LAK are meta-GGAs, and HSE06 is a screened hybrid. A shift is a core electron's binding energy, as XPS sees it, less its element's mean in the perfect cell. An initial-state shift has no hole, and is that of the depth of r²SCAN's 1s level, for the metals too. A shift with the hole comes from the cost in total energy of taking an electron from one atom's O 1s, In 3d, Ga 2p or Zn 2p shell and out of the cell, while the valence electrons relax, without spin, and the atoms and the other core electrons are held. That cost less the 1s level's depth is set against its mean over eight O, or two atoms of that metal, drawn at random from the perfect cell, and the difference is added to the initial-state shift. A defect's cell is aligned with the perfect one on the levels of the half of the atoms that lie furthest from the defect. The atoms described are any hydroxyl's O, the nearest metal to any H on metal and, where electrons are trapped, the nearby metal or pair of metals whose spheres gain most s electrons in r²SCAN. Beside an H, those must also match the metals that hold the electrons in our DFT code. If that leaves no O or no metal, the most changed one is added, which is that within 4 Å whose 1s level the defect moves most, up or down. In, Ga and Zn count as bonded to O within 2.65, 2.35 and 2.5 Å, and to H within 2.45, 2.2 and 2.25, and H to O within 1.3.", "film's_making": "The film is modelled by 8 cubic, periodic and stoichiometric cells of 168 atoms, with no surface and no hydrogen of their own. A learned potential cooled each from a melt, at 10 K/ps from 1,900 to 700 K, in a swollen box that it then released, which left it less dense, with wider voids. r²SCAN relaxed the cells to zero pressure, though a cube keeps a shear stress of about 1 GPa, and aged them: it put a vacancy (neutral, and +2) or a proton at each O, or a hydride beside each metal atom, relaxed, undid that and relaxed again, and kept any form that was over 0.04 eV lower with no O–O or metal–metal bond. A wider search can still find lower ones. A sputtered or ALD film isn't made so, and its structure may differ.", "known_errors": "An initial-state shift can have the wrong sign beside a defect: in our first 450 or so defects, r²SCAN's hole added 0.4 to 1.0 eV at a hydroxyl, and took 0.3 to 1.0 eV from a metal with trapped electrons, 0.2 ± 0.1 from a hydride's metal and 0.1 ± 0.2 from an O beside a vacancy. Beside a charged defect that was alone, with no free carriers, the shifts would be roughly 0.2 eV higher for each positive charge and lower for each negative one, which can be 100% of them, and that isn't added. The few drawn atoms leave the zero of the shifts with a hole unsure by about 0.04 eV, or 8% of a shift of 0.5 eV. In five defects' cells, a cutoff of 600 eV or four k-points moved r²SCAN's shifts by at most 0.01 eV, or 2% of their mean size. Between gases, such shifts were within about 5% of those of PySCF with all electrons, though each metal had only two or three gases. No larger cell was tried, and no second code has repeated a film.", "lab_check": "Against hydroxyls' measured O 1s shifts in eight crystalline hydroxides and oxyhydroxides, r²SCAN's were 14% (0.16 eV) off on average, mostly too small, which passes our bar of 25%. LAK's and HSE06's were 12% off. In amorphous InGaZnO₄, ZnGa₂O₄ and ZnAl₂O₄, seven separations of O 1s from a metal's line, less the same in that metal's own oxide, were 92% (0.23 eV) off in r²SCAN, which misses that bar, though the sources themselves scatter by 0.1 to 0.3 eV. The shifts of metal–metal bonds in GaSe and InSe had the right sign and were 33% too small, but are too few for a test. No shift at a vacancy or a hydride was checked.", "series": "XPS shifts: oxygen vacancies in amorphous InGaZnO₄ of low density (4.75 g/cm³)", "cell": {"name": "cell 8, site 141", "atoms_with_no_defect": "In24 Ga24 Zn24 O96", "side_Å": 13.98, "film's_density_g/cm³": 4.75}, "charge": "+2", "metals_about_the_vacant_site_in_the_perfect_film": "In2Ga", "atoms_within_4_Å_of_the_defect_or_described_below,_by_their_numbers_in_this_cell,_xyz_in_Å": "the vacant site: 0.00 0.00 0.00; Ga 35: -1.15 0.51 1.19; O 107: 0.67 0.03 1.67; O 164: -1.67 0.54 -0.53; In 0: -0.75 -0.17 -2.42; O 159: 1.25 0.00 -2.31; In 3: 2.33 -1.12 0.88; O 111: -1.85 -0.93 2.13; Zn 67: 0.95 1.92 2.28; O 81: -1.00 2.12 2.07; O 138: 3.17 0.39 -0.29; O 105: -0.17 -2.20 -2.53; In 2: -0.09 -1.61 3.00; O 79: 1.26 -2.67 1.83; O 127: 2.36 -2.41 -0.81; Ga 40: 1.69 -1.84 -2.42; Ga 44: -2.85 1.29 -1.84; O 140: -1.43 1.87 -2.87; In 22: 2.68 1.46 -2.25; O 161: 2.25 2.85 1.28; O 163: -2.81 -0.40 -2.73", "atoms": [{"line": "O 1s of atom 107", "is": "the most changed O within 4 Å", "neighbours_(and_how_many_O_each_metal_has)": "Ga at 1.94 Å (4 O), Zn at 2.00 Å (4 O), In at 2.17 Å (5 O), In at 2.25 Å (5 O)", "from_the_defect_Å": 1.8, "in_the_perfect_film": "Zn at 1.96 Å (4 O), In at 2.17 Å (5 O), In at 2.18 Å (6 O), In at 2.27 Å (5 O)", "moved_from_there_Å": 1.24, "initial-state_shift_in_r²SCAN_eV": 0.72, "of_which_the_change_from_the_perfect_film_eV": 0.67, "shift_with_the_hole_eV": {"r²SCAN": 0.67, "LAK": 0.7, "HSE06": 0.72}}, {"line": "Ga 2p of atom 35", "is": "the most changed metal within 4 Å", "neighbours": "O at 1.79, 1.85, 1.86 and 1.94 Å; nearest metal Zn at 2.76 Å", "from_the_defect_Å": 1.73, "in_the_perfect_film": "O at 1.83, 1.83, 1.85 and 1.88 Å; nearest metal Zn at 2.99 Å", "moved_from_there_Å": 0.13, "initial-state_shift_in_r²SCAN_eV": 0.56, "of_which_the_change_from_the_perfect_film_eV": 0.56, "shift_with_the_hole_eV": {"r²SCAN": 0.56, "LAK": 0.58, "HSE06": 0.61}}], "other_atoms_within_4_Å": {"columns": "the atom (and its neighbours), its distance from the defect in Å, its initial-state shift in r²SCAN, and the change in that from the perfect film, in eV", "rows": ["O 164 (InGa2) 1.83 0.35 0.21", "In 0 (5 O) 2.54 0.44 0.40", "O 159 (In2Ga) 2.63 0.22 0.33", "In 3 (5 O, was 6 O) 2.73 0.28 0.45", "O 111 (InGaZn) 2.97 0.75 0.24", "Zn 67 (4 O) 3.13 -0.09 0.47", "O 81 (Ga2Zn) 3.13 0.41 0.27", "O 138 (In2GaZn) 3.20 0.12 0.15", "O 105 (InGa2) 3.36 0.27 0.20", "In 2 (5 O) 3.41 0.35 0.31", "O 79 (In3) 3.47 0.05 0.35", "O 127 (In2Ga) 3.47 0.04 0.21", "Ga 40 (4 O) 3.48 -0.10 0.12", "Ga 44 (4 O) 3.63 0.64 0.27", "O 140 (InGaZn) 3.71 0.12 -0.14", "In 22 (5 O) 3.79 0.14 0.28", "O 161 (GaZn2) 3.85 0.50 0.15", "O 163 (In2Ga) 3.94 0.29 -0.14"]}, "initial-state_shifts_in_r²SCAN_of_the_cell's_95_O": {"mean_change_from_the_perfect_film_of_the_12_within_4_Å_eV": 0.21, "greatest_eV": {"here": 0.82, "at_the_same_sites_in_the_perfect_film": 0.72}, "number_over_+0.8_eV": {"here": 1, "at_the_same_sites_in_the_perfect_film": 0}}, "rough_addition_to_the_shifts_beside_the_defect_if_it_were_alone,_with_no_background_or_free_carriers,_as_a_point_charge_in_the_film's_calculated_static_permittivity_eV": 0.59, "mean_seconds_for_one_hole_on_16_vCPUs,_with_the_last_two_starting_from_r²SCAN's_orbitals": {"the start in PBEsol": 338, "r²SCAN": 554, "LAK": 592, "HSE06": 2851}, "run_times": ["r²SCAN ground state, with core levels and field gradients, in VASP, 2 runs (167 to 168 atoms): 863 to 868 s each on 16 vCPUs (AMD EPYC).", "single points with a core hole in r²SCAN, then LAK, then HSE06, in VASP, 2 runs (167 atoms): 4,152 to 4,523 s each on 16 vCPUs (Intel Xeon).", "LAK ground state, with core levels and field gradients, in VASP (167 atoms): 1,340 s on 16 vCPUs (Intel Xeon).", "HSE06 ground state, with core levels and field gradients, in VASP (167 atoms): 2,648 s on 16 vCPUs (AMD EPYC)."]}